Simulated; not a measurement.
{"formula": "La3Ru2Ge4", "space_group": "C2/m", "property": "electric field gradients and quadrupole couplings", "method": {"name": "r²SCAN", "program": "dft", "known_error": "In our tests on 74 crystals, 83 quadrupole couplings of various elements lay typically 10% from the measured ones, and within 25% four times in five, though small ones can be far off."}, "notes": ["The gradients are for atoms at rest. Vzz is the tensor's principal value of largest size. A coupling is the size of eQVzz/h, for the isotope's tabulated quadrupole moment Q (Stone, IAEA, INDC(NDS)-0833, 2021). A site's number counts its element's sites in the structure's order."], "caution": "Some of these results are doubtful; see the notes after them.", "structure": {"cell": {"a": 11.475, "b": 4.377, "c": 8.477, "beta": 108.65}, "sites": [["La", "2a", 0, 0, 0], ["La", "4i", 0.3847, 0, 0.3063], ["Ru", "4i", 0.3056, 0, 0.6376], ["Ge", "4i", 0.1107, 0, 0.3979], ["Ge", "4i", 0.2882, 0, 0.9188]], "relaxed_in": "r²SCAN", "starting_structure": "a calculated one, made by putting other elements into a structure from the Materials Project or the Crystallography Open Database and relaxing it with the learned potential PET-OMat"}, "values": {"sites": {"La1": {"Vzz_1e21_V_per_m2": 2.75, "asymmetry": 0.22, "Vzz_axis": "at 58° to its shortest bond (to Ge)", "isotope": "139La", "quadrupole_coupling_size_MHz": 13.7, "highest_NQR_line_MHz": 2.92}, "La2": {"Vzz_1e21_V_per_m2": 10.6, "asymmetry": 0.89, "Vzz_axis": "at 24° to its shortest bond (to Ge)", "isotope": "139La", "quadrupole_coupling_size_MHz": 53.0, "highest_NQR_line_MHz": 10.4}, "Ru": {"Vzz_1e21_V_per_m2": 2.41, "asymmetry": 0.0, "isotope": "101Ru", "quadrupole_coupling_size_MHz": 26.8, "highest_NQR_line_MHz": 8.04}, "Ge1": {"Vzz_1e21_V_per_m2": 9.48, "asymmetry": 0.58, "isotope": "73Ge", "quadrupole_coupling_size_MHz": 44.9, "highest_NQR_line_MHz": 7.27}, "Ge2": {"Vzz_1e21_V_per_m2": -12.6, "asymmetry": 0.5, "isotope": "73Ge", "quadrupole_coupling_size_MHz": 59.7, "highest_NQR_line_MHz": 9.74}}}, "ground_state": {"method": "r²SCAN", "program": "dft", "energy_above_hull_meV_per_atom": 43, "magnetic_order": "none"}, "notes_on_the_results": {"notes": ["At Ru, Ge1 and Ge2, a coarser mesh of k-points may change the gradient by up to a quarter, or by 0.04 × 10²¹ V/m² where it is small.", "Where the asymmetry is near 1, Vzz's sign and axis say little."]}, "run_times": {"this_property": ["r²SCAN single point with electric field gradients, 2 runs (9 atoms): 26 s (972 k-points) and 33 s (2,160 k-points) on 16 vCPUs (AMD EPYC)."]}}